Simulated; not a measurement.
{"formula": "RbLiPbCl6", "space_group": "P312", "property": "band gap", "method": {"name": "HSE06, without phonons or spin–orbit coupling, but for the values that name the coupling", "program": "dft", "known_error": "In our tests on 150 semiconductors to which it gave 1 to 4 eV, HSE06 missed the measured gap by 0.3 eV on average, and was up to about 1 eV too narrow in ionic ones."}, "notes": ["HSE06's band edges were sought on its k-mesh, at points where the ground state's bands lie at or near their edges, and where its own levels pointed to a narrower gap. So a place that symmetry doesn't fix is usually taken from those bands, and is only rough.", "The change that spin–orbit coupling makes to the gap is from HSE06 made self-consistent with it.", "Coordinates of k are in the reciprocal axes of the conventional cell."], "structure": {"cell": {"a": 6.572, "c": 7.214}, "sites": [["Rb", "1a", 0, 0, 0], ["Li", "1d", "1/3", "2/3", 0.5], ["Pb", "1f", "2/3", "1/3", 0.5], ["Cl", "6l", 0.3691, 0, 0.7028]], "relaxed_in": "r²SCAN+rVV10", "starting_structure": "a calculated one from the Alexandria database"}, "values": {"band_gap_eV": 2.91, "gap_type": "indirect, but nearly direct", "valence_top_at": "near k = (0.11, 0.11, 0.33)", "conduction_bottom_at": "Γ", "least_direct_gap_eV": 2.94, "least_direct_gap_at": "Γ", "band_gap_with_spin_orbit_eV": 2.91, "least_direct_gap_with_spin_orbit_eV": 2.92}, "ground_state": {"method": "r²SCAN+rVV10", "program": "dft", "energy_above_hull_meV_per_atom": 51, "band_gap_eV": 2.1, "band_gap_with_spin_orbit_eV": 2.1, "magnetic_order": "none"}, "run_times": {"this_property": ["HSE06 single point with band energies, 2 runs (9 atoms): 9 s (3×3×3 k-mesh, bands at 1 k-point) and 31 s (4×4×4 k-mesh, bands at 3 k-points) on 16 vCPUs (Intel Xeon).", "HSE06+SOC single point with band energies (9 atoms, 3×3×3 k-mesh, bands at 1 k-point): 87 s on 16 vCPUs (Intel Xeon).", "Together these used 34 vCPU-minutes."]}}